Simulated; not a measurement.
{"formula": "Fe3Co2Pt4", "space_group": "C2/m", "property": "relaxed structure and formation energy", "method": {"name": "r²SCAN", "program": "our DFT code", "known_error": "On magnetic metals in our tests, it missed measured formation enthalpies by 0.08 eV per atom and volumes by 2% on average. Its competing phases and elements may have used any of our builds. Put on one zero, their energies agreed within 0.13 meV per atom in nine of ten, but about one magnetic run in fifty ended in another state."}, "notes": ["A learned potential took the relaxation's first steps, and DFT finished it. No distortion of lower symmetry was looked for, except any that an order of spins or orbitals brings, so the crystal may be unstable against one.", "The values with spin–orbit coupling rest on a further run, with no atom moved and the spins started along c. All the others leave it out. In our tests on six compounds, our DFT code and VASP differed by 0.01 eV per atom on average in the coupling's effect on the formation energy.", "The hull is built from a list of measured and predicted phases of these elements, in the same method. Most of those were relaxed by a learned potential and then loosely by DFT, which in a few left the potential's cell as it was.", "In our tests the cohesive energies of 22 transition metals missed by 0.4 eV per atom on average, and a compound carries its elements' errors in proportion.", "The states at the Fermi level are averaged over about 0.1 eV.", "A label such as Fe1 counts that element's sites, in the structure's order.", "The formation energy is relative to ferromagnetic bcc Fe, ferromagnetic fcc Co (lower in r²SCAN than its usual form) and fcc Pt.", "Our list of phases has no other structure of this formula, so none was compared.", "r²SCAN puts the magnetic metals Cr, Fe and Co too low in energy beside many of their compounds, so one that has been made can seem unstable, most of all where that element is among its competing phases. In our tests, the formation energies of CoSb, Co₂P, Zr₂Co, HfCo₂, FeGe, FeSi and Cr₃Si lay about 0.1 to 0.2 eV per atom above measured ones, but those of Pt's alloys with Cr or Fe (CrPt₃, FePt, FePt₃ and Fe₃Pt) lay about as far below.", "r²SCAN can give a metal moments that are too large, or that the real one lacks, and can choose the wrong order."], "values": {"formation_energy_eV_per_atom": -0.255, "energy_above_hull_meV_per_atom": 40, "cohesive_energy_eV_per_atom": 5.39, "band_gap_eV": 0.0, "states_at_fermi_level_per_eV_per_atom": 0.47, "unenhanced_sommerfeld_coefficient_mJ_per_K2_per_mol_of_atoms": 1.12, "density_g_per_cm3": 14.57, "volume_Å3_per_atom": 13.5, "magnetic_order": "ferromagnetic", "kind_of_order_is_decided_in_this_method": true, "net_moment_μB_per_formula_unit": 14.57, "formation_energy_with_spin_orbit_eV_per_atom": -0.244, "band_gap_with_spin_orbit_eV": 0.0, "states_at_fermi_level_with_spin_orbit_per_eV_per_atom": 0.47, "dimensions_of_bonding": 3, "is_polar": false, "nearest_neighbours_Å": {"Fe–Co": 2.58, "Fe–Pt": 2.59}, "neighbours": {"Fe1": "8 Pt (2 at 2.62, 4 at 2.64 and 2 at 2.71 Å) and 4 Co at 2.78 Å [cuboctahedron]", "Fe2": "3 Co (2 at 2.58 and 1 at 2.61 Å), 6 Pt at 2.59 to 2.72 Å and 3 Fe (1 at 2.63 and 2 at 2.74 Å) [cuboctahedron]", "Co": "5 Fe (2 at 2.58, 1 at 2.61 and 2 at 2.78 Å) and 7 Pt at 2.64 to 2.72 Å [cuboctahedron]", "Pt1": "6 Fe at 2.59 to 2.72 Å, 3 Co (1 at 2.64 and 2 at 2.65 Å) and 3 Pt (1 at 2.70 and 2 at 2.71 Å) [cuboctahedron]", "Pt2": "4 Fe (2 at 2.64, 1 at 2.65 and 1 at 2.71 Å), 4 Co (1 at 2.68 and 3 at 2.72 Å) and 4 Pt (2 at 2.69 and 2 at 2.71 Å) [cuboctahedron]"}, "shortest_distances_of_other_pairs_Å": {"Co–Co": 3.84}, "lowest_mixture_of_other_formulas": [{"formula": "FeCoPt2", "space_group": "P4/mmm", "share_of_atoms": 0.667, "formation_energy_eV_per_atom": -0.293, "structure_is_from": "OQMD"}, {"formula": "FePt", "space_group": "P4/mmm", "share_of_atoms": 0.222, "formation_energy_eV_per_atom": -0.341, "structure_is_from": "the Materials Project"}, {"formula": "FeCo", "space_group": "Pm-3m", "share_of_atoms": 0.111, "formation_energy_eV_per_atom": -0.219, "structure_is_from": "the Materials Project"}], "energy_above_that_mixture_meV_per_atom": 40}, "structure": {"cell": {"a": 8.411, "b": 3.841, "c": 7.931, "beta": 108.53}, "sites": [["Fe", "2a", 0, 0, 0], ["Fe", "4i", 0.3351, 0, 0.4402], ["Co", "4i", 0.3196, 0, 0.7631], ["Pt", "4i", 0.0108, 0, 0.3336], ["Pt", "4i", 0.3398, 0, 0.1076]], "relaxed_in": "r²SCAN", "before_relaxation": {"source": "a calculated one from the Alexandria database", "space_group": "C2/m", "cell": {"a": 8.455, "b": 3.83, "c": 7.98, "beta": 108.22}, "sites": [["Fe", "2a", 0, 0, 0], ["Fe", "4i", 0.334, 0, 0.4425], ["Co", "4i", 0.3233, 0, 0.7646], ["Pt", "4i", 0.0084, 0, 0.3337], ["Pt", "4i", 0.3354, 0, 0.1103]]}}, "run_times": {"relaxation_and_ground_state": ["The learned potential PET-OMat, first guess at the structure, which DFT may not use (9 atoms): 7 s on 4 vCPUs (Intel Xeon).", "Our DFT code, r²SCAN single point, 2 runs (9 atoms): 13 s (72 k-points, spin-polarised) and 15 s (288 k-points, light settings) on 4 vCPUs (AMD EPYC).", "Our DFT code, r²SCAN single point, 33 runs (spin-polarised): from 9 s (9 atoms, 320 k-points, light settings) to 52 s (18 atoms, 144 k-points, light settings) on 16 vCPUs, summing to 12 min.", "Our DFT code, r²SCAN relaxation, 5 runs (spin-polarised): from 29 s (9 atoms, 320 k-points, 8 steps) to 90 s (18 atoms, 160 k-points, 7 steps) on 16 vCPUs, summing to 3.9 min.", "Our DFT code, r²SCAN single point with band energies, 2 runs (9 atoms, 768 k-points, bands at 257 k-points, spin-polarised): 35 to 94 s each on 16 vCPUs.", "Our DFT code, r²SCAN single point with density of states (9 atoms, 192 k-points, 1,536-point k-mesh for the density of states, spin-polarised): 18 s on 16 vCPUs (AMD EPYC).", "Our DFT code, r²SCAN+SOC single point with density of states (9 atoms, 192 k-points, 1,536-point k-mesh for the density of states): 68 s on 16 vCPUs (AMD EPYC).", "Together these used 5.2 vCPU-hours."]}}